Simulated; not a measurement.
{"material": "amorphous Ge₃₆Sb₃₄Te₃₀", "family": "selector and phase-change alloys", "design": {"base": "Sb", "second": "Ge", "second_percent": 36, "third": "Te", "third_percent": 30, "fourth": null, "fourth_percent": 0}, "nominal_atomic_percent": {"Ge": 36.0, "Sb": 34.0, "Te": 30.0}, "method": "One cell of this glass, which learned potentials quenched from the melt and DFT then relaxed. One cell's values scatter about the glass's. The melts were cooled under a load, which was chosen to bring six trial glasses near their measured densities. So fast a quench leaves more disorder than a real glass has, and the composition may really crystallise or unmix. The cells were relaxed in r²SCAN+rVV10 at one k-point, without spin, first by VASP and then more tightly by our DFT code, which moved this cell's atoms by up to 0.04 Å. The density, the neighbours, the spectrum and HSE06's levels are our DFT code's, of the cells as it left them. The moduli, the formation energy and any dielectric constant are VASP's, of the cells as VASP had left them. A cell counts as relaxed if no force is over 0.15 eV/Å. A learned potential proposes how the ions follow a strain or a field, and directions in which it slides are pinned. That can leave one cell's modulus a fifth too high. The moduli are Voigt's averages, an upper bound. Neighbours are counted within 0.4 Å of the sum of their covalent radii but not across four-membered rings, and their means are over the atoms. The mean bond length averages each kind of bond's median. The formation energy is from the elements' crystals and molecules, whose runs had their own cutoff and k-meshes, with no correction. The electrons' responses are plain r²SCAN's. The spectrum is our DFT code's, of independent electrons on a 2×2×2 mesh, with the empty bands raised by HSE06's shift. Tauc's line is fitted where α is 100,000 to 400,000 per cm. The index is at 1550 nm, from that spectrum alone. The index leaves out the defects' absorption, below the Tauc gap or under 0.25 eV in r²SCAN. A nearly gapless cell's index can be a fifth from the others'. In plain r²SCAN this cell's gap is 0.30 eV at Γ, but 0.04 eV on the spectrum's mesh, so a gap at Γ overstates its band gap.", "check_against_measurements": {"summary": "Against measurements on chalcogenide films and glasses, this method's mean error, and its root-mean-square error in a change, were: density 3% low and 4% (32 cases, and 1 with no value); Young's modulus 14% low and 20% (32 cases); index 7% high and 11% (18 cases); dielectric constant κ 4% high and 24% (8 cases, and 2 with no value); Tauc gap 22% low and 29% (27 cases). Over amorphous materials of all sorts, they were 1% high and 2% for 50 bond lengths, and 1% high and 13% for 53 coordination numbers. Between like materials the Tauc gap did no better than predicting no change. There were too few cases to judge dielectric constant κ. No formation energy or thermal conductivity was compared. The check didn't have our DFT code's relaxation, spectra and levels, so the errors with those are untested.", "properties": {"density": {"bar": "met", "least_change_taken_as_resolved": "10%"}, "Young's modulus": {"bar": "missed, with an error in a change of 20%, against a bar of 13% and 44% for predicting no change", "least_change_taken_as_resolved": "22%"}, "refractive index": {"bar": "missed, with an error in a change of 11%, against a bar of 3.5% and 22% for predicting no change", "least_change_taken_as_resolved": "13%"}, "mean bond length": {"bar": "missed, with an error in a change of 2.7% among films, against a bar of 2% and 22% for predicting no change", "least_change_taken_as_resolved": "4%"}, "mean coordination number": {"bar": "missed, with an error in a change of 13% (15% among films), against a bar of 10% and 69% for predicting no change", "least_change_taken_as_resolved": "17%"}}, "failed": {"Tauc gap, between like materials": "an error in a change of 29%, against a bar of 9% and 24% for predicting no change"}}, "atoms_in_the_cell": {"Ge": 36, "Sb": 34, "Te": 30}, "density_g_per_cm3": 5.785, "youngs_modulus_gpa": null, "mean_coordination": 3.14, "mean_bond_length_angstrom": 2.727, "formation_energy_ev_per_atom": 0.106, "refractive_index": 5.37, "tauc_gap_ev": 0.408, "bulk_modulus_gpa": null, "shear_modulus_gpa": null, "hse06_gap_between_levels_at_gamma_ev": 0.478, "failures": ["It gave no response to a field. As VASP had left it, its gap in r²SCAN is under 0.25 eV, which is too narrow for a finite field."], "structure_from_the_learned_potential": {"cubic_cell_side_angstrom": 14.406, "positions_angstrom": {"Ge": [[7.097, 4.421, 6.244], [5.318, 11.689, 6.436], [9.071, 2.604, 12.098], [7.028, 9.161, 3.715], [1.612, 0.713, 4.453], [4.033, 3.018, 3.373], [10.779, 3.063, 8.519], [7.726, 11.217, 6.649], [3.125, 6.474, 7.27], [11.156, 7.227, 9.553], [0.051, 4.395, 8.541], [2.434, 11.663, 2.358], [3.003, 1.233, 0.519], [0.025, 0.414, 2.503], [13.54, 11.211, 4.552], [1.806, 5.892, 9.269], [12.128, 0.916, 3.079], [7.152, 10.105, 12.392], [2.966, 4.921, 11.276], [10.238, 4.051, 2.017], [10.389, 1.103, 13.715], [5.482, 4.449, 11.758], [8.484, 12.068, 11.757], [8.992, 13.425, 13.812], [13.822, 1.561, 10.772], [12.787, 0.302, 12.667], [8.903, 10.441, 4.644], [10.083, 1.549, 1.804], [9.853, 11.262, 9.779], [0.459, 13.406, 13.323], [9.648, 12.438, 3.294], [5.985, 6.629, 12.775], [10.671, 9.008, 5.601], [2.904, 4.855, 5.31], [4.712, 6.111, 3.878], [0.028, 12.679, 8.095]], "Sb": [[13.228, 8.198, 8.198], [7.286, 0.768, 8.331], [9.433, 7.483, 7.465], [9.801, 5.609, 4.17], [6.419, 1.958, 12.074], [1.112, 2.27, 7.258], [6.768, 2.106, 0.465], [4.972, 10.954, 3.86], [13.331, 0.766, 8.232], [0.959, 8.258, 10.134], [13.693, 7.137, 12.244], [3.41, 8.568, 4.182], [6.599, 10.038, 0.584], [2.627, 8.539, 13.963], [4.286, 3.524, 0.666], [8.02, 7.76, 11.551], [3.07, 13.955, 12.851], [7.776, 6.786, 2.402], [4.9, 10.799, 11.165], [11.708, 7.684, 3.504], [5.267, 7.78, 8.348], [0.15, 11.226, 11.806], [14.306, 4.35, 3.052], [14.142, 6.712, 4.7], [3.29, 1.175, 8.933], [7.923, 9.549, 8.689], [5.109, 7.499, 0.73], [9.58, 4.761, 10.449], [12.703, 5.625, 6.921], [12.281, 10.654, 6.964], [3.857, 10.319, 8.278], [6.734, 13.629, 0.933], [8.136, 0.241, 3.255], [10.114, 7.032, 13.335]], "Te": [[8.896, 2.316, 6.499], [11.112, 9.22, 11.266], [9.139, 13.165, 7.609], [1.257, 12.628, 5.568], [4.55, 3.698, 7.108], [1.395, 8.967, 2.244], [12.987, 4.043, 10.724], [6.352, 13.258, 10.804], [2.001, 2.223, 11.425], [1.811, 8.915, 6.502], [10.733, 12.119, 0.885], [12.47, 4.86, 0.901], [1.567, 5.695, 13.484], [3.705, 11.435, 14.357], [11.682, 13.324, 4.787], [6.634, 3.68, 3.665], [4.11, 7.772, 11.265], [13.668, 9.485, 13.895], [2.198, 13.03, 9.603], [3.739, 0.117, 2.837], [5.046, 14.3, 6.47], [12.618, 2.882, 4.778], [14.382, 12.456, 1.33], [12.294, 12.704, 10.916], [9.307, 8.8, 1.068], [6.374, 7.364, 5.664], [0.505, 2.061, 0.562], [6.891, 4.706, 9.49], [8.551, 4.805, 0.069], [9.964, 0.998, 10.136]]}}, "structure_relaxed_by_dft": {"cubic_cell_side_angstrom": 14.482, "positions_angstrom": {"Ge": [[6.873, 4.37, 6.511], [5.414, 11.631, 6.422], [9.063, 2.439, 12.085], [7.095, 9.053, 3.872], [1.751, 0.723, 4.558], [4.014, 3.058, 3.726], [10.766, 3.118, 8.678], [7.842, 11.293, 6.682], [3.086, 6.682, 7.229], [11.206, 7.161, 9.571], [0.019, 4.42, 8.58], [2.619, 11.805, 2.405], [3.079, 1.288, 0.611], [0.109, 0.42, 2.633], [13.715, 11.207, 4.547], [1.757, 6.013, 9.214], [12.242, 0.857, 3.102], [7.175, 10.231, 12.378], [3.109, 5.454, 11.259], [10.353, 4.089, 1.961], [10.479, 1.042, 13.74], [5.507, 4.589, 11.86], [8.752, 12.021, 11.675], [9.149, 13.43, 13.745], [13.818, 1.604, 10.929], [12.827, 0.216, 12.758], [8.969, 10.402, 4.689], [10.262, 1.545, 1.745], [10.192, 11.227, 9.596], [0.477, 13.549, 13.548], [9.735, 12.356, 3.207], [5.994, 6.81, 12.862], [10.76, 8.971, 5.588], [2.802, 4.798, 5.49], [4.838, 5.927, 3.869], [14.357, 12.731, 8.273]], "Sb": [[13.238, 8.144, 8.177], [7.266, 0.788, 8.148], [9.48, 7.483, 7.456], [9.815, 5.687, 4.087], [6.289, 2.043, 12.346], [0.95, 2.18, 7.372], [6.813, 2.289, 0.612], [5.033, 10.793, 3.838], [13.252, 0.737, 8.436], [0.915, 8.444, 10.039], [13.786, 7.279, 12.198], [3.388, 8.423, 4.077], [6.447, 10.262, 0.501], [2.551, 8.67, 14.171], [4.278, 3.609, 0.991], [8.11, 7.853, 11.64], [3.066, 14.263, 12.852], [7.721, 6.848, 2.354], [5.029, 11.158, 11.02], [11.753, 7.665, 3.444], [5.285, 7.783, 8.404], [0.283, 11.294, 12.057], [14.407, 4.291, 3.144], [14.106, 6.645, 4.755], [3.124, 1.06, 9.025], [8.114, 9.635, 8.707], [5.095, 7.66, 0.736], [9.589, 4.721, 10.665], [12.67, 5.539, 6.965], [12.361, 10.636, 6.958], [3.99, 10.377, 8.324], [6.9, 13.794, 0.765], [8.31, 0.135, 3.122], [10.141, 7.188, 13.525]], "Te": [[9.051, 2.664, 6.574], [11.136, 9.272, 11.222], [9.101, 13.512, 7.007], [1.147, 12.771, 5.73], [4.344, 3.629, 7.388], [1.274, 8.822, 2.267], [13.074, 4.125, 10.821], [6.718, 13.4, 10.636], [1.926, 2.2, 11.433], [1.804, 8.956, 6.322], [10.861, 12.11, 0.819], [12.652, 4.807, 0.913], [1.522, 5.807, 13.448], [3.678, 11.58, 14.405], [11.776, 13.245, 4.698], [6.648, 3.523, 3.963], [4.077, 7.973, 11.336], [13.687, 9.468, 14.012], [2.076, 12.966, 9.78], [3.746, 14.386, 2.804], [4.993, 14.219, 6.444], [12.583, 2.88, 4.769], [0.092, 12.514, 1.48], [12.488, 12.649, 11.063], [9.177, 8.948, 1.096], [6.441, 7.234, 5.76], [0.566, 2.026, 0.638], [6.97, 4.756, 9.646], [8.744, 4.814, 14.435], [9.836, 0.887, 10.063]]}}, "structure_as_vasp_had_left_it": {"cubic_cell_side_angstrom": 14.495, "positions_angstrom": {"Ge": [[6.903, 4.39, 6.526], [5.408, 11.65, 6.439], [9.069, 2.439, 12.1], [7.093, 9.07, 3.863], [1.744, 0.713, 4.556], [4.034, 3.034, 3.753], [10.793, 3.121, 8.687], [7.84, 11.308, 6.701], [3.098, 6.683, 7.236], [11.209, 7.164, 9.588], [0.018, 4.423, 8.574], [2.612, 11.803, 2.406], [3.082, 1.294, 0.612], [0.106, 0.41, 2.626], [13.729, 11.204, 4.542], [1.756, 6.015, 9.217], [12.251, 0.856, 3.101], [7.174, 10.234, 12.396], [3.102, 5.444, 11.268], [10.363, 4.096, 1.963], [10.489, 1.038, 13.753], [5.507, 4.582, 11.873], [8.759, 12.024, 11.698], [9.154, 13.44, 13.765], [13.837, 1.611, 10.934], [12.841, 0.213, 12.758], [8.966, 10.414, 4.702], [10.269, 1.55, 1.746], [10.201, 11.232, 9.62], [0.483, 13.566, 13.552], [9.738, 12.373, 3.225], [5.993, 6.806, 12.88], [10.765, 8.98, 5.593], [2.801, 4.791, 5.496], [4.845, 5.918, 3.872], [14.368, 12.742, 8.282]], "Sb": [[13.245, 8.144, 8.183], [7.295, 0.811, 8.162], [9.481, 7.483, 7.462], [9.825, 5.699, 4.093], [6.288, 2.029, 12.364], [0.959, 2.18, 7.362], [6.813, 2.295, 0.624], [5.026, 10.816, 3.846], [13.262, 0.744, 8.435], [0.918, 8.453, 10.046], [13.791, 7.283, 12.208], [3.397, 8.427, 4.083], [6.436, 10.274, 0.51], [2.542, 8.672, 14.186], [4.276, 3.622, 1.013], [8.112, 7.852, 11.65], [3.081, 14.286, 12.854], [7.723, 6.853, 2.347], [5.026, 11.174, 11.038], [11.765, 7.682, 3.437], [5.295, 7.792, 8.427], [0.3, 11.306, 12.051], [14.434, 4.305, 3.122], [14.124, 6.658, 4.754], [3.149, 1.063, 9.013], [8.114, 9.638, 8.726], [5.092, 7.656, 0.747], [9.605, 4.727, 10.679], [12.672, 5.539, 6.96], [12.372, 10.647, 6.963], [3.982, 10.387, 8.343], [6.898, 13.801, 0.775], [8.314, 0.145, 3.132], [10.151, 7.195, 13.541]], "Te": [[9.083, 2.669, 6.574], [11.148, 9.275, 11.251], [9.107, 13.533, 6.992], [1.156, 12.77, 5.726], [4.362, 3.639, 7.405], [1.269, 8.839, 2.279], [13.088, 4.137, 10.825], [6.735, 13.408, 10.636], [1.936, 2.208, 11.431], [1.804, 8.965, 6.33], [10.867, 12.12, 0.835], [12.658, 4.819, 0.899], [1.517, 5.808, 13.466], [3.674, 11.59, 14.409], [11.793, 13.258, 4.708], [6.672, 3.544, 3.966], [4.071, 7.975, 11.349], [13.706, 9.484, 14.019], [2.085, 12.982, 9.786], [3.751, 14.397, 2.803], [5.001, 14.246, 6.456], [12.613, 2.89, 4.759], [0.082, 12.515, 1.468], [12.511, 12.66, 11.048], [9.181, 8.964, 1.101], [6.438, 7.254, 5.765], [0.56, 2.025, 0.632], [6.979, 4.757, 9.659], [8.742, 4.812, 14.45], [9.843, 0.885, 10.071]]}}, "notes_on_the_results": {"why_null": "Values of youngs_modulus_gpa, bulk_modulus_gpa and shear_modulus_gpa that aren't known to be sound are left out."}, "run_times": ["melt and quench on a learned NEP in LAMMPS, and an anneal on PET-MAD-S 1.6, 6 runs (100 atoms): 708 to 1,134 s each on 4 vCPUs (AMD EPYC, Intel Xeon).", "r²SCAN+rVV10 relaxation in our DFT code, 6 runs (100 atoms): 57 to 83 s each on 8 vCPUs (AMD EPYC).", "r²SCAN optical spectrum and HSE06 levels in our DFT code, 6 runs (100 atoms): 104 to 246 s each on 16 vCPUs (AMD EPYC)."]}